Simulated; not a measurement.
{"formula": "TlAcS2", "space_group": "R-3m", "property": "relaxed structure and formation energy", "method": {"name": "r²SCAN+rVV10", "program": "our DFT code", "known_error": "On compounds with a large volume per atom in our tests, it missed measured formation enthalpies by 0.06 eV per atom and volumes by 1.7% on average."}, "notes": ["A learned potential took the relaxation's first steps, and DFT finished it. No distortion of lower symmetry was looked for, except any that an order of spins or orbitals brings, so the crystal may be unstable against one.", "The values with spin–orbit coupling rest on a further run, with no atom moved. All the others leave it out. In our tests on six compounds, our DFT code and VASP differed by 0.01 eV per atom on average in the coupling's effect on the formation energy.", "The hull is built from a list of measured and predicted phases of these elements, in the same method. Most of those were relaxed by a learned potential and then loosely by DFT, which in a few left the potential's cell as it was.", "Without spin–orbit coupling, which lowers free atoms of Tl, Pb, Bi and Po, the cohesive energy is too high.", "The formation energy is relative to hcp Tl, fcc Ac and orthorhombic S₈.", "Actinium has no stable isotope, so this crystal is radioactive.", "The gap in r²SCAN+rVV10 is typically 20 to 30% too narrow, by our tests."], "structure": {"cell": {"a": 4.41, "c": 21.95}, "sites": [["Tl", "3a", 0, 0, 0], ["Ac", "3b", 0, 0, 0.5], ["S", "6c", 0, 0, 0.2383]], "relaxed_in": "r²SCAN+rVV10", "before_relaxation": {"source": "a calculated one from the Alexandria database", "space_group": "R-3m", "cell": {"a": 4.434, "c": 22.303}, "sites": [["Tl", "3a", 0, 0, 0], ["Ac", "3b", 0, 0, 0.5], ["S", "6c", 0, 0, 0.2369]]}}, "values": {"formation_energy_eV_per_atom": -1.722, "energy_above_hull_meV_per_atom": 44, "cohesive_energy_eV_per_atom": 4.81, "band_gap_eV": 2.47, "gap_is_direct": false, "least_direct_gap_eV": 2.53, "density_g_per_cm3": 6.68, "volume_Å3_per_atom": 30.81, "magnetic_order": "none", "formation_energy_with_spin_orbit_eV_per_atom": -1.68, "band_gap_with_spin_orbit_eV": 2.38, "least_direct_gap_with_spin_orbit_eV": 2.38, "dimensions_of_bonding": 3, "is_polar": false, "nearest_neighbours_Å": {"Ac–S": 2.99, "Tl–S": 3.29}, "neighbours": {"Tl": "6 S at 3.29 Å [TlS₆ octahedron, angles 84 to 96°]", "Ac": "6 S at 2.99 Å [AcS₆ octahedron, angles 85 to 95°]", "S": "3 Ac at 2.99 Å and 3 Tl at 3.29 Å"}, "lowest_mixture_of_other_formulas": [{"formula": "TlAc5S8", "space_group": "I-4", "share_of_atoms": 0.7, "formation_energy_eV_per_atom": -2.343, "structure_is_by_analogy": true}, {"formula": "Tl2S", "space_group": "P3", "share_of_atoms": 0.3, "formation_energy_eV_per_atom": -0.418, "structure_is_from": "the Materials Project"}], "energy_above_that_mixture_meV_per_atom": 44}, "notes_on_the_results": {"notes": ["Through its 6 S, Tl shares edges with 6 Tl and 6 Ac, and corners with 6 Ac. Through its 6 S, Ac shares edges with 6 Tl and 6 Ac, and corners with 6 Tl.", "Learned potentials relaxed some other structures of this formula and put them higher, and DFT didn't calculate them. The nearest is in space group Fm-3m, and is estimated to lie about 100 meV per atom higher.", "The relaxed crystal is itself among the listed phases, one built by analogy with a form of TlSmS₂.", "No moments survive from a start with parallel spins.", "The band gap is indirect, from the zone-boundary point k = (0, 0, 1.5) to a point near k = (0, 0.37, 0.73). The least direct gap lies at the zone-boundary point k = (0, 0, 1.5). Here k is in the reciprocal axes of the conventional cell."]}, "run_times": {"relaxation_and_ground_state": ["The learned potential PET-MAD, first guess at the structure, which DFT may not use (4 atoms): 14 s on 4 vCPUs (Intel Xeon).", "Our DFT code, r²SCAN+rVV10 single point, 2 runs (4 atoms): 5 s (49 k-points) and 16 s (108 k-points, spin-polarised) on 4 vCPUs.", "Our DFT code, r²SCAN+rVV10 relaxation, 2 runs (4 atoms): 19 s (338 k-points, 3 steps) and 32 s (108 k-points, 8 steps) on 4 vCPUs (AMD EPYC).", "Our DFT code, r²SCAN+rVV10 single point with band energies, 2 runs (4 atoms, 108 k-points): 6 s (bands at 69 k-points) and 7 s (bands at 23 k-points) on 4 vCPUs (AMD EPYC).", "Our DFT code, r²SCAN+rVV10+SOC single point with band energies (4 atoms, 49 k-points, bands at 8 k-points): 14 s on 4 vCPUs (AMD EPYC).", "Together these used 7.5 vCPU-minutes."]}}